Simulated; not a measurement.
{"formula": "RuRhPt4", "space_group": "P4/mmm", "property": "relaxed structure and formation energy", "method": {"name": "r²SCAN", "program": "dft", "known_error": "On alloys and other crystals with few anions or none in our tests, it missed measured formation enthalpies by 0.05 eV per atom and volumes by 1.5% on average. Its competing phases and elements may have used any of our builds. Put on one zero, their energies agreed within 0.13 meV per atom in nine of ten, but about one magnetic run in fifty ended in another state."}, "notes": ["A learned potential took the relaxation's first steps, and DFT finished it. No distortion of lower symmetry was looked for, except any that an order of spins or orbitals brings, so the crystal may be unstable against one.", "The values with spin–orbit coupling rest on a further run, with no atom moved and the spins started along c. All the others leave it out.", "The hull is built from a list of measured and predicted phases of these elements, in the same method. Most of those were relaxed by a learned potential and then loosely by DFT, which in a few left the potential's cell as it was.", "In our tests the cohesive energies of 22 transition metals missed by 0.4 eV per atom on average, and a compound carries its elements' errors in proportion.", "The states at the Fermi level are averaged over about 0.1 eV.", "A label such as Pt1 counts that element's sites, in the structure's order.", "The formation energy is relative to hcp Ru, fcc Rh and fcc Pt.", "Our list of phases has no other structure of this formula, so none was compared.", "The magnetic orders were compared without spin–orbit coupling, which is strong on Rh, and can change which is lowest.", "r²SCAN can give a metal moments that are too large, or that the real one lacks, and can choose the wrong order."], "caution": "Some of these results are doubtful; see the notes after them.", "values": {"formation_energy_eV_per_atom": -0.018, "energy_above_hull_meV_per_atom": 11, "cohesive_energy_eV_per_atom": 5.76, "band_gap_eV": 0.0, "states_at_fermi_level_per_eV_per_atom": 1.04, "unenhanced_sommerfeld_coefficient_mJ_per_K2_per_mol_of_atoms": 2.46, "density_g_per_cm3": 18.43, "volume_Å3_per_atom": 14.78, "magnetic_order": "antiferromagnetic", "kind_of_order_is_decided_in_this_method": false, "net_moment_μB_per_formula_unit": 0.0, "formation_energy_with_spin_orbit_eV_per_atom": -0.014, "band_gap_with_spin_orbit_eV": 0.0, "states_at_fermi_level_with_spin_orbit_per_eV_per_atom": 1.09, "dimensions_of_bonding": 3, "is_polar": false, "nearest_neighbours_Å": {"Ru–Pt": 2.7, "Pt–Pt": 2.74, "Rh–Rh": 2.74}, "neighbours": {"Ru": "8 Pt at 2.70 Å and 4 Ru at 2.74 Å [cuboctahedron]", "Rh": "4 Rh at 2.74 Å and 8 Pt at 2.74 Å [cuboctahedron]", "Pt1": "8 Pt (4 at 2.74 and 4 at 2.84 Å) and 4 Rh at 2.74 Å [cuboctahedron]", "Pt2": "4 Ru at 2.70 Å and 8 Pt (4 at 2.74 and 4 at 2.84 Å) [cuboctahedron]"}, "lowest_mixture_of_other_formulas": [{"formula": "RhPt3", "space_group": "I4/mmm", "share_of_atoms": 0.667, "formation_energy_eV_per_atom": -0.025, "structure_is_from": "the Materials Project"}, {"formula": "RuPt", "space_group": "P4/nmm", "share_of_atoms": 0.333, "formation_energy_eV_per_atom": -0.037, "structure_is_from": "Alexandria"}], "energy_above_that_mixture_meV_per_atom": 11}, "structure": {"cell": {"a": 2.743, "c": 11.792}, "sites": [["Ru", "1a", 0, 0, 0], ["Rh", "1d", 0.5, 0.5, 0.5], ["Pt", "2g", 0, 0, 0.3355], ["Pt", "2h", 0.5, 0.5, 0.159]], "relaxed_in": "r²SCAN", "before_relaxation": {"source": "a calculated one from the Alexandria database", "space_group": "P4/mmm", "cell": {"a": 2.768, "c": 11.841}, "sites": [["Ru", "1a", 0, 0, 0], ["Rh", "1d", 0.5, 0.5, 0.5], ["Pt", "2g", 0, 0, 0.3352], ["Pt", "2h", 0.5, 0.5, 0.1599]]}}, "notes_on_the_results": {"notes": ["The magnetic order is undecided, since the lowest states are too close to rank with confidence."]}, "run_times": {"relaxation_and_ground_state": ["The learned potential PET-MAD, first guess at the structure, which DFT may not use (6 atoms): 12 s on 4 vCPUs (AMD EPYC).", "r²SCAN single point, 10 runs: from 10 s (6 atoms, 98 k-points, spin-polarised) to 74 s (12 atoms, 256 k-points, spin-polarised, light settings) on 4 vCPUs (AMD EPYC), summing to 4.4 min.", "r²SCAN single point, 7 runs (spin-polarised): from 15 s (12 atoms, 256 k-points, light settings) to 39 s (24 atoms, 128 k-points, light settings) on 16 vCPUs (AMD EPYC), summing to 2.8 min.", "r²SCAN relaxation (6 atoms, 400 k-points, spin-polarised, 5 steps): 28 s on 4 vCPUs (AMD EPYC).", "r²SCAN relaxation (12 atoms, 648 k-points, spin-polarised, 4 steps): 44 s on 16 vCPUs (AMD EPYC).", "r²SCAN single point (12 atoms, 256 k-points, spin-polarised, light settings): 80 s on 4 vCPUs (AMD EPYC).", "r²SCAN single point with band energies (12 atoms, 648 k-points, bands at 147 k-points, spin-polarised): 36 s on 16 vCPUs (AMD EPYC).", "r²SCAN single point with density of states (12 atoms, 162 k-points, 1,296-point k-mesh for the density of states, spin-polarised): 25 s on 16 vCPUs (AMD EPYC).", "r²SCAN+SOC single point with density of states (12 atoms, 162 k-points, 1,296-point k-mesh for the density of states): 56 s on 16 vCPUs (AMD EPYC).", "Together these used 1.9 vCPU-hours."]}}